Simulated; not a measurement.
{"fragment": "MoF2", "formula": "MoF2", "face": "tetragonal MoSi₂(112)", "about": "Part of a network of reactions for the thermal atomic layer deposition of MoSi2 on itself. The slab was cut from the crystal at rev-vdW-DF2's lattice (a = 3.215, c = 7.867 Å), and is 8.3 Å thick, with its lowest 57% of atoms held and Si outermost. In rev-vdW-DF2 it had the lowest surface energy of 19 endings of 9 low-index faces that aren't polar, each in its smallest cell, at chemical potentials midway between those of the film's equilibria with its two neighbouring solids. In rev-vdW-DF2's tests of this slab with Cl, CO and an adatom, a finer k-mesh than the energies' moved an energy of adsorption by up to 0.02 eV (1.8%), a wider cell (where the site was the same) by 0.03 eV (2.3%), and more held layers by 0.09 eV (7.4%), where the percentages are of those energies' mean size. Its outer atoms shift off their symmetric places, in patterns that lie within 0.02 eV a cell of one another. The film is taken to be this form of the crystal, though it may grow in another, or be amorphous.", "method": "Plane-wave PAW DFT. rev-vdW-DF2 made the structures and vibrations, from starts that learned potentials proposed, and r²SCAN+rVV10, optB88-vdW and RPBE are single points on those structures. optB88-vdW is close kin to rev-vdW-DF2, so their agreement shows little, and RPBE has no dispersion, so it binds large fragments too weakly. A star marks what is adsorbed. Each fragment is alone in its cell on a clean face, where a film that grows is crowded and rough. Energies are electronic, with no zero-point energy unless they say so. The slab is Mo24Si60, with its lowest 48 atoms held, in a cell of 1.24 nm² by 25 Å, with a dipole correction. Its k-mesh is 2×2 shifted for structures and 3×3 for energies, which are extrapolated from a Gaussian smearing of 0.2 eV. Each energy had a search for lower electronic states. rev-vdW-DF2's also tested for a magnet, and the other methods have spin only where it found one. Free molecules and solids were relaxed in rev-vdW-DF2 too, in cells and meshes of their own, and each method has one cutoff for them and the slab. Atoms count as bonded within 1.22 times the sum of their covalent radii plus 0.1 Å, and hollows of different stacking aren't told apart. Wavenumbers are with the slab held still, so by the reduced mass the stretch of a bond to one of its atoms is too low, by up to about half where that atom is much the lighter.", "search": "The learned potential PET-MAD relaxed 112 starts, which were made by docking it at random sites. It then tried 64 changes to the lowest. Another learned potential relaxed 144 more starts. DFT relaxed 3 of the proposed structures.", "known_errors": ["Against 9 binding energies of H, O and small molecules on Ru, Rh and Ir, derived from measurements, the mean absolute error was 0.33 eV (29% of the mean size) in rev-vdW-DF2, 0.49 (43%) in r²SCAN+rVV10, 0.33 (29%) in optB88-vdW and 0.29 (25%) in RPBE. In rev-vdW-DF2, all of them were too strong. RPBE's error is mostly that of NH₃ and two alkanes, which it binds too weakly or not at all. In rev-vdW-DF2, 7 differences between them of over 0.2 eV (0.61 on average) were 25% off, and 100% had the right sign. So rev-vdW-DF2 missed our pass mark (0.2 eV and 25%, with differences under 50% off and 85% right in sign). Trends between faces are barely tested. No measured case had a halogen, a precursor or a large ligand, or was on Mo or a compound.", "In all 26 whole reactions that were checked against tabulated enthalpies (of metal halides, carbonyls and RuO₄), all four methods put the way from the gaseous precursor to the film too far uphill, by a mean 1.6 to 1.9 eV a molecule (47% to 57% of the mean size). Their spread doesn't show this error, and how it's shared among the steps is unknown.", "A random 75 early fragments were searched again, about three times as hard and from another seed. In rev-vdW-DF2 that found a state over 0.1 eV lower (3% of a mean formation energy) in 6 of them, by at most 0.8 eV. The larger ones among them had had about 50 to 65 starts on PET-MAD, where later ones have 112."], "first_starts_that_became_something_else_on_PET-MAD": {"MoF* + F*": 52, "Mo* + 2 F*": 1}, "formation_energy_eV": {"reaction": "Mo(solid) + 2 HF(g) → MoF2* + H2(g)", "rev-vdW-DF2": -0.66, "r²SCAN+rVV10": -0.78, "optB88-vdW": -0.97, "RPBE": -0.28, "range": "0.69 eV, 103% of their mean size (0.31 eV without RPBE)", "signs": "agree"}, "in_rev-vdW-DF2": {"bonded": "Mo to 1 Mo and 4 Si; F to 1 Si (×2)", "bonds_to_the_slab_Å": {"Mo1–Si(s)": [2.31, 2.54, 2.69, 2.99], "Mo1–Mo(s)": [2.36], "F2–Si(s)": [1.7], "F3–Si(s)": [1.75]}, "own_bonds_Å": {"Mo1–F2": 2.53, "Mo1–F3": 2.38}, "bader_charge_e": -1.35, "bader_charges_e": {"Mo1": 0.38, "F2": -0.87, "F3": -0.86}, "work_function_eV": {"clean": 4.58, "with_it": 4.47}, "d_band_centre_of_the_bonded_atoms_when_clean_eV": -0.28, "largest_move_of_a_slab_atom_Å": 0.79, "structure_Å": "Mo1 0.00 0.00 1.11; F2 -1.79 -1.68 1.71; F3 1.39 -1.86 1.64; Mo(s) -0.27 -0.56 -1.18; Si(s) -1.19 1.79 -0.24; Si(s) 1.86 -1.59 -0.02; Si(s) -2.05 -1.91 0.05; Si(s) 1.63 1.41 0.28"}, "doubts": ["Some of these results are doubtful; see the notes after them."], "notes_on_the_results": {"doubts": ["It moves distant atoms of the slab by up to 0.54 Å, so its energy may include a change of the face itself.", "In DFT 2 of its 3 starts didn't stay whole, and the lowest of those became MoF* + F*, so this minimum may be a high and short-lived one, whose energy is no guide to how strongly the face binds it."]}, "run_times": ["a search for a fragment's poses with the learned potential PET-MAD (87 atoms): 708 s on 16 vCPUs (AMD EPYC).", "relaxations with a learned potential, and not DFT (87 atoms): 31 s on one shared H100.", "rev-vdW-DF2 relaxation of a slab, 4 runs (84 to 87 atoms): 23 to 234 s each on 16 vCPUs (AMD EPYC).", "rev-vdW-DF2 single point on a slab, with a search for lower electronic states, 3 runs (84 to 87 atoms): 16 to 240 s each on 16 vCPUs (AMD EPYC).", "r²SCAN+rVV10 single point on a slab, with a search for lower electronic states, 2 runs (84 to 87 atoms): 92 to 167 s each on 16 vCPUs (AMD EPYC).", "optB88-vdW single point on a slab, with a search for lower electronic states, 2 runs (84 to 87 atoms): 29 to 47 s each on 16 vCPUs (AMD EPYC).", "RPBE single point on a slab, with a search for lower electronic states, 2 runs (84 to 87 atoms): 41 to 44 s each on 16 vCPUs (AMD EPYC).", "rev-vdW-DF2 force constants of an adsorbate by finite differences in the DFT code (87 atoms): 263 s on 16 vCPUs (AMD EPYC)."]}